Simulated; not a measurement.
{"formula": "Sr2YNbO6", "space_group": "C2/m", "property": "orbital make-up of the electronic states", "method": {"name": "r²SCAN, with Löwdin's projections of the states", "program": "our DFT code", "known_error": "In our tests on 61 crystals, our DFT code and VASP agreed within 0.05 eV on a centre and 1 point on a share nine times in ten, but another choice of orbitals often changes a share by 10 to 60% of itself, and typically moves a centre by 0.1 eV, or by 0.3 for an early metal's d and 0.7 for a metal's p."}, "notes": ["Our DFT code projects the states on free atoms' orbitals, made orthogonal by Löwdin's method, and our own script averages over energy, so counts and shares are approximate.", "A shell's centre is the mean energy of the middle 80% of its filled states, over all its element's atoms, and its marks are the means around their 10% and 90% points. Its count includes its share of the bonds, so a formally empty shell has one too.", "What a shell has below the lowest energy that is counted, as in the 2s bands of N, O and F, is left out, so its count can be short.", "Energies are from the valence-band top, and states are counted down to −12 eV. A shell may have gaps between its marks, so its centre is a mean and needn't be a level. Weight in a distant band can pull a mark far out, and the centre too.", "The shares of the highest filled and the lowest empty state are means over any states that are degenerate with them. Those within 0.3 eV can differ, since a flatter band nearby can outweigh that state.", "The rest of the states lies in shells that aren't named, such as most elements' outer s, or in no orbital, as between the atoms. Most metals' empty p shells aren't projected on, so their neighbours' counts and shares take in part of that weight.", "The empty d shell of Sr is projected on for the shares, and not for the counts.", "The d shells of Sr and Y are wide enough to take in part of the neighbours' states, so their weight in the filled states can be too high.", "The remaining notes are on the crystal's structure and ground state.", "In a wide-gap oxide of Ti, V, Nb, Ta, Mo or W, the gap in r²SCAN is typically 0 to 15% below the measured edge of absorption, by our tests."], "values": {"filled_shells": {"Y 4d": {"electrons_per_atom": 1.3, "centre_eV": -2.18, "lower_mark_eV": -3.6, "upper_mark_eV": -0.8}, "Nb 4d": {"electrons_per_atom": 2.5, "centre_eV": -3.16, "lower_mark_eV": -3.7, "upper_mark_eV": -2.4}, "O 2p": {"electrons_per_atom": 5.0, "centre_eV": -1.55, "lower_mark_eV": -3.3, "upper_mark_eV": -0.3}}, "shares_within_0.3_eV_of_the_valence_band_top_percent": {"O 2p": 95, "Sr 4d": 2, "Y 4d": 1, "the rest": 2}, "shares_within_0.3_eV_of_the_conduction_band_bottom_percent": {"Nb 4d": 64, "Y 4d": 18, "O 2p": 10, "Sr 4d": 5, "the rest": 3}, "shares_of_the_highest_filled_state_percent": {"O 2p": 96, "Sr 4d": 3, "the rest": 1}, "shares_of_the_lowest_empty_state_percent": {"Nb 4d": 57, "Y 4d": 24, "O 2p": 9, "Sr 4d": 7, "the rest": 3}}, "structure": {"cell": {"a": 10.048, "b": 5.847, "c": 5.879, "beta": 125.05}, "sites": [["Sr", "4i", 0.2481, 0, 0.7348], ["Y", "2a", 0, 0, 0], ["Nb", "2d", 0, 0.5, 0.5], ["O", "4i", 0.2665, 0, 0.1773], ["O", "8j", 0.0499, 0.2616, 0.3163]], "relaxed_in": "r²SCAN", "starting_structure": "a calculated one from the Alexandria database"}, "ground_state": {"method": "r²SCAN", "program": "our DFT code", "energy_above_hull_meV_per_atom": 8, "magnetic_order": "none"}, "notes_on_the_results": {"notes": ["The remaining notes are on the crystal's structure and ground state.", "The crystal lies 8 meV per atom above another structure of this formula, a measured one (COD 2100265) in space group P2_1/c."]}, "run_times": {"this_property": ["Our DFT code, r²SCAN single point with density of states, 2 runs (10 atoms, 6×6×6 k-mesh, 14×14×14 k-mesh for the density of states): 33 to 34 s each on 16 vCPUs (AMD EPYC).", "Of these, the runs added for the analysis of the shells (methods run: r²SCAN) used 9.1 vCPU-minutes.", "Of these, the runs added for the analysis of the band edges (methods run: r²SCAN) used 8.8 vCPU-minutes.", "A calculation may also rest on runs that weren't added for it."]}}